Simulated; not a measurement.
{"formula": "La3NiAlS7", "space_group": "P6_3", "property": "Bader charges", "method": {"name": "r²SCAN, with Bader's analysis of the density", "program": "our DFT code", "known_error": "In our tests on over 100 crystals, our DFT code's and VASP's mean charges of an element differed by 0.01 e in the median, and by about 0.3 e at most, in perchlorates, where our DFT code's match a calculation with all the electrons."}, "notes": ["Sites are numbered by element in the order of the structure's list, and are given only where an element's atoms differ by 0.05 e or more.", "A Bader charge is not an oxidation state: in a salt it's usually smaller, and in an alloy it also counts how the atoms share the space.", "Our own script averages the atoms' charges, and gives any maximum of the density on a bond between two like atoms of a non-metal or metalloid to those atoms.", "The remaining notes are on the crystal's structure and ground state.", "r²SCAN can choose the wrong magnetic order, or give one to a crystal that really has none."], "caution": "The crystal's structure or ground state is in some doubt; see the notes after the results.", "values": {"mean_charges_e": {"La": 1.96, "Ni": 0.83, "Al": 2.35, "S": -1.3}, "charges_of_unlike_sites_e": {"S1": -1.42, "S2": -1.15, "S3": -1.4}, "mean_basin_volumes_Å3": {"La": 20.8, "Ni": 10.7, "Al": 4.9, "S": 27.8}}, "structure": {"cell": {"a": 10.134, "c": 6.13}, "sites": [["La", "6c", 0.1439, 0.3736, 0], ["Ni", "2a", 0, 0, 0.3053], ["Al", "2b", "1/3", "2/3", 0.4229], ["S", "2b", "1/3", "2/3", 0.7846], ["S", "6c", 0.0875, 0.2227, 0.5644], ["S", "6c", 0.0999, 0.579, 0.2793]], "relaxed_in": "r²SCAN", "starting_structure": "a calculated one from the Materials Project"}, "ground_state": {"method": "r²SCAN", "program": "our DFT code", "energy_above_hull_meV_per_atom": 0, "magnetic_order": "antiferromagnetic"}, "notes_on_the_results": {"notes": ["The remaining notes are on the crystal's structure and ground state.", "Without a U, the gap in r²SCAN of a compound with moments on an open d shell can be several times too narrow."]}, "run_times": {"this_property": ["Our DFT code, r²SCAN single point with Bader charges (24 atoms, 96 k-points, spin-polarised): 50 s on 16 vCPUs (AMD EPYC)."]}}